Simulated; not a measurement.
{"formula": "Lu2Ni2Al", "space_group": "Immm", "property": "plasma frequency and Fermi velocity", "method": {"name": "r²SCAN", "program": "The DFT code and BoltzTraP2 26.3.1", "known_error": "In our tests on 28 metals, its plasma frequencies missed the measured ones by 13% in the median and were mostly too high, most of all in the magnets Fe and FeSn, at 1.7 and 2.6 times the measured."}, "notes": ["BoltzTraP2 interpolated the bands from 356 irreducible k-points. The sums over the Fermi surface are at 300 K, without spin–orbit coupling. The plasma frequency is Drude's, unscreened. All electrons are taken to have one mean free path λ, which isn't calculated. Correlations that make electrons heavier are left out."], "values": {"plasma_frequency_eV": 4.29, "rms_fermi_velocity_1e5_m_per_s": 4.9, "resistivity_times_mean_free_path_1e-16_ohm_m2": 13.9, "lowest_plasma_frequency_eV": 2.8, "highest_plasma_frequency_eV": 5.6, "resistivity_times_mean_free_path_along_best_axis_1e-16_ohm_m2": 9.28, "resistivity_times_mean_free_path_along_worst_axis_1e-16_ohm_m2": 27.6}, "structure": {"cell": {"a": 4.108, "b": 5.274, "c": 8.068}, "sites": [["Lu", "4i", 0, 0, 0.2978], ["Ni", "4g", 0, 0.2673, 0], ["Al", "2b", 0, 0.5, 0.5]], "relaxed_in": "r²SCAN", "starting_structure": "a calculated one from the Materials Project"}, "ground_state": {"method": "r²SCAN", "program": "dft", "energy_above_hull_meV_per_atom": 0, "magnetic_order": "none"}, "notes_on_the_results": {"notes": ["The plasma frequency is 5.60 eV along a, 3.99 along c and 2.80 along b, with a root mean square of 4.29. On their own k-mesh, these sums have 0.51 states per eV and atom at the Fermi level.", "The resistivity times λ is 9.28 × 10⁻¹⁶ Ω m² along a, 14.0 along c and 27.6 along b, with a harmonic mean of 13.9."]}, "run_times": {"this_property": ["r²SCAN single point with band energies, 3 runs (5 atoms, 576 k-points): from 15 s (bands at 152 k-points) to 22 s (bands at 356 k-points) on 4 vCPUs (AMD EPYC), summing to 57 s.", "BoltzTraP2, band interpolation and Boltzmann transport, 2 runs (5 atoms, 4 bands): 5 s (152 irreducible k-points) and 7 s (356 irreducible k-points) on 4 vCPUs (AMD EPYC).", "Together these used 4.6 vCPU-minutes."]}}